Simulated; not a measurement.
{"material": "amorphous Zr₅₉Hf₃₁Nb₁₀ oxide", "family": "amorphous high-κ oxides", "design": {"base": "Zr", "second": "Hf", "second_percent": 31, "third": "Nb", "third_percent": 10, "fourth": null, "fourth_percent": 0, "nitrogen": 0}, "nominal_atomic_percent": {"Hf": 10.16, "Nb": 3.28, "O": 67.21, "Zr": 19.34}, "method": "One cell of this glass, which learned potentials quenched from the melt and DFT then relaxed. One cell's values scatter about the glass's. Springs kept the hot anions from pairing. So fast a quench leaves more disorder than a real glass has, and the composition may really crystallise or unmix. VASP then calculated the cells in r²SCAN+rVV10 at one k-point, without spin. A cell counts as relaxed if no force is over 0.15 eV/Å. A learned potential proposes how the ions follow a strain or a field, and directions in which it slides are pinned. That can leave one cell's modulus a fifth too high. The moduli are Voigt's averages, an upper bound. Neighbours are counted within 1.32 times the cation's usual distance to its three nearest anions, and their means are over the cations. The mean bond length averages each kind of bond's median. The formation energy is from the elements' crystals and molecules, whose runs had their own cutoff and k-meshes, with no correction. The electrons' responses are plain r²SCAN's. The spectrum is of independent electrons on a finer mesh, with the empty bands raised by HSE06's shift. Tauc's line is fitted where α is 30,000 to 200,000 per cm, and no gap is given where it ends well below the cells' lowest transitions. The index is at 633 nm, from ε∞ in a finite field, with that spectrum's dispersion.", "check_against_measurements": {"summary": "Against measurements on dense films and bulk glasses of oxides and oxynitrides, this method's mean error, and its root-mean-square error in a change, were: density 1% low and 5% (45 cases); Young's modulus 18% low and 21% (29 cases); index 1% high and 3% (34 cases); dielectric constant κ 3% low and 37% (76 cases); Tauc gap 13% low and 23% (31 cases, and 1 with no value). Over amorphous materials of all sorts, they were 1% high and 2% for 50 bond lengths, and 1% high and 13% for 53 coordination numbers. No formation energy or thermal conductivity was compared.", "properties": {"density": {"bar": "met", "least_change_taken_as_resolved": "12%"}, "Young's modulus": {"bar": "missed, with an error in a change of 21% (23% among films), against a bar of 11% and 64% for predicting no change", "least_change_taken_as_resolved": "26%"}, "refractive index": {"bar": "missed, with an error in a change of 4.1% among films, against a bar of 3.5% and 19% for predicting no change", "least_change_taken_as_resolved": "7%"}, "dielectric constant κ": {"bar": "missed, with an error in a change of 37% (45% among films), against a bar of 15% and 90% for predicting no change", "least_change_taken_as_resolved": "57%"}, "Tauc gap": {"bar": "missed, with an error in a change of 23%, against a bar of 9% and 39% for predicting no change", "least_change_taken_as_resolved": "26%"}, "mean bond length": {"bar": "missed, with an error in a change of 2.7% among films, against a bar of 2% and 22% for predicting no change", "least_change_taken_as_resolved": "4%"}, "mean coordination number": {"bar": "missed, with an error in a change of 13% (15% among films), against a bar of 10% and 69% for predicting no change", "least_change_taken_as_resolved": "17%"}}}, "known_limit": "In the comparison with measurements, five of nine films with much La or Zr had a calculated κ of 1.6 to 1.8 times the measured one, though two of LaLuO₃ had a third too little. So a rise in κ that comes from adding either may not be real.", "atoms_in_the_cell": {"Hf": 10, "Nb": 4, "O": 68, "Zr": 19}, "density_g_per_cm3": 6.601, "youngs_modulus_gpa": 151.755, "mean_coordination": 6.455, "mean_bond_length_angstrom": 2.119, "formation_energy_ev_per_atom": -3.563, "static_dielectric_constant": 22.81, "refractive_index": 2.189, "tauc_gap_ev": 4.358, "bulk_modulus_gpa": 138.738, "shear_modulus_gpa": 57.583, "electronic_dielectric_constant": 4.616, "hse06_gap_between_levels_at_gamma_ev": 4.568, "failures": [], "structure_from_the_learned_potential": {"cubic_cell_side_angstrom": 10.793, "positions_angstrom": {"Hf": [[2.965, 2.485, 7.073], [1.669, 7.604, 6.486], [1.826, 9.766, 1.107], [3.746, 7.057, 0.235], [4.701, 1.143, 2.4], [6.947, 1.015, 5.891], [3.478, 6.133, 3.321], [10.319, 7.723, 10.438], [0.864, 4.961, 9.215], [8.618, 9.468, 1.885]], "Nb": [[7.312, 3.537, 0.696], [5.685, 9.167, 4.411], [5.396, 9.894, 10.341], [3.929, 5.415, 8.196]], "O": [[7.735, 2.465, 7.271], [2.264, 4.354, 7.844], [0.08, 5.757, 0.144], [6.072, 0.706, 9.067], [0.319, 6.02, 6.056], [7.518, 9.876, 5.092], [10.239, 3.574, 4.517], [5.017, 6.412, 9.414], [5.551, 10.193, 6.341], [3.435, 6.691, 7.029], [0.659, 8.844, 5.18], [1.803, 9.251, 7.68], [8.562, 5.377, 5.802], [4.398, 10.362, 3.724], [8.949, 1.275, 5.221], [2.107, 4.523, 3.311], [10.128, 4.257, 8.082], [8.981, 6.626, 9.35], [6.96, 3.884, 4.717], [2.035, 6.728, 4.564], [0.386, 2.814, 2.028], [7.245, 6.656, 7.635], [8.497, 3.393, 2.262], [0.345, 0.379, 4.078], [2.499, 0.963, 8.483], [4.839, 7.727, 3.409], [8.354, 7.806, 0.74], [6.945, 8.907, 9.126], [5.988, 7.751, 5.732], [0.494, 6.861, 8.384], [10.697, 8.699, 1.491], [10.758, 0.194, 6.919], [1.338, 0.575, 10.686], [5.869, 2.72, 1.344], [1.984, 8.873, 2.939], [2.91, 0.807, 5.865], [3.955, 2.719, 3.105], [9.436, 8.794, 3.667], [2.681, 5.956, 9.713], [4.376, 0.756, 0.321], [9.195, 0.54, 1.916], [3.245, 8.969, 5.588], [8.083, 10.678, 7.401], [5.753, 7.988, 0.339], [9.655, 9.599, 9.672], [7.121, 10.384, 0.432], [6.733, 4.418, 9.682], [7.808, 2.252, 10.186], [4.892, 5.303, 4.49], [7.424, 6.368, 3.746], [10.396, 5.814, 2.943], [0.957, 2.714, 6.463], [7.275, 5.525, 0.972], [2.632, 0.514, 2.323], [4.09, 3.005, 8.947], [5.45, 4.641, 7.246], [6.814, 9.064, 2.8], [5.166, 2.135, 6.588], [9.966, 1.334, 8.953], [1.753, 3.594, 10.644], [6.088, 1.428, 4.054], [3.653, 9.089, 0.615], [9.167, 8.28, 6.67], [3.154, 3.717, 5.534], [4.718, 5.944, 1.6], [2.241, 6.541, 1.63], [1.261, 8.802, 10.161], [4.388, 9.355, 8.884]], "Zr": [[6.544, 5.75, 5.781], [6.446, 7.037, 2.141], [0.966, 4.64, 1.651], [9.692, 10.01, 5.461], [2.834, 1.902, 10.303], [10.002, 1.805, 3.186], [8.7, 4.777, 3.798], [5.02, 3.229, 4.696], [7.207, 8.769, 7.128], [9.451, 6.244, 7.375], [9.886, 2.154, 7.111], [0.359, 7.722, 3.379], [7.063, 6.707, 9.877], [0.606, 10.462, 8.889], [2.255, 10.419, 4.255], [1.206, 4.41, 5.173], [3.599, 10.139, 7.169], [8.152, 0.279, 9.464], [6.202, 2.806, 8.553]]}}, "structure_relaxed_by_dft": {"cubic_cell_side_angstrom": 10.778, "positions_angstrom": {"Hf": [[2.944, 2.475, 7.053], [1.673, 7.591, 6.488], [1.816, 9.761, 1.122], [3.721, 7.064, 0.215], [4.697, 1.147, 2.4], [6.934, 1.019, 5.878], [3.473, 6.134, 3.301], [10.308, 7.71, 10.427], [0.855, 4.948, 9.197], [8.61, 9.45, 1.884]], "Nb": [[7.311, 3.537, 0.691], [5.672, 9.153, 4.41], [5.388, 9.879, 10.336], [3.919, 5.376, 8.196]], "O": [[7.728, 2.459, 7.259], [2.224, 4.36, 7.8], [0.062, 5.746, 0.144], [6.052, 0.704, 9.054], [0.305, 6.029, 6.046], [7.503, 9.86, 5.081], [10.21, 3.574, 4.538], [5.0, 6.385, 9.408], [5.549, 10.18, 6.333], [3.428, 6.659, 7.026], [0.678, 8.834, 5.18], [1.817, 9.232, 7.681], [8.541, 5.384, 5.783], [4.39, 10.355, 3.735], [8.942, 1.27, 5.211], [2.112, 4.526, 3.302], [10.102, 4.245, 8.054], [8.972, 6.61, 9.342], [6.953, 3.868, 4.712], [2.034, 6.71, 4.57], [0.403, 2.801, 2.049], [7.227, 6.652, 7.623], [8.491, 3.381, 2.253], [0.346, 0.368, 4.06], [2.523, 0.957, 8.478], [4.827, 7.721, 3.398], [8.333, 7.782, 0.753], [6.953, 8.898, 9.121], [5.97, 7.743, 5.729], [0.49, 6.847, 8.38], [10.679, 8.696, 1.491], [10.744, 0.185, 6.913], [1.344, 0.575, 10.668], [5.865, 2.716, 1.336], [2.0, 8.851, 2.939], [2.913, 0.799, 5.858], [3.96, 2.737, 3.093], [9.431, 8.779, 3.665], [2.666, 5.932, 9.698], [4.372, 0.772, 0.317], [9.189, 0.537, 1.907], [3.262, 8.949, 5.594], [8.074, 10.668, 7.386], [5.73, 7.979, 0.328], [9.65, 9.582, 9.66], [7.11, 10.358, 0.436], [6.754, 4.421, 9.646], [7.791, 2.247, 10.161], [4.878, 5.302, 4.48], [7.393, 6.357, 3.738], [10.389, 5.804, 2.952], [0.965, 2.696, 6.436], [7.244, 5.513, 0.968], [2.636, 0.516, 2.325], [4.066, 3.046, 8.922], [5.439, 4.621, 7.218], [6.809, 9.052, 2.797], [5.164, 2.115, 6.583], [9.961, 1.339, 8.941], [1.731, 3.593, 10.624], [6.077, 1.424, 4.045], [3.654, 9.098, 0.63], [9.156, 8.274, 6.669], [3.153, 3.712, 5.52], [4.696, 5.947, 1.583], [2.219, 6.554, 1.625], [1.284, 8.77, 10.163], [4.409, 9.294, 8.867]], "Zr": [[6.525, 5.748, 5.771], [6.431, 7.039, 2.123], [0.963, 4.637, 1.646], [9.681, 9.988, 5.453], [2.831, 1.907, 10.303], [9.984, 1.801, 3.193], [8.678, 4.776, 3.792], [5.012, 3.229, 4.695], [7.192, 8.763, 7.121], [9.427, 6.242, 7.363], [9.873, 2.158, 7.087], [0.373, 7.706, 3.381], [7.05, 6.692, 9.851], [0.613, 10.448, 8.877], [2.254, 10.392, 4.268], [1.203, 4.423, 5.165], [3.61, 10.12, 7.178], [8.147, 0.284, 9.446], [6.191, 2.807, 8.531]]}}, "run_times": ["melt and quench on the learned potential PET-MAD-S 1.6 (with VASP's single points, to correct its pressure), 6 runs (100 to 104 atoms): 7,300 to 7,951 s each on 4 vCPUs (AMD EPYC).", "r²SCAN+rVV10 relaxation in VASP, 6 runs (100 to 104 atoms): 405 to 1,058 s each on 16 vCPUs (AMD EPYC, Intel Xeon).", "r²SCAN response to a field in VASP, 4 runs (100 to 104 atoms): 2,200 to 3,147 s each on 16 vCPUs (AMD EPYC).", "r²SCAN+rVV10 force constants in VASP, 4 runs (100 to 104 atoms): 587 to 880 s each on 16 vCPUs (AMD EPYC, Intel Xeon).", "r²SCAN+rVV10 elastic constants in VASP, 6 runs (100 to 104 atoms): 983 to 1,714 s each on 16 vCPUs (AMD EPYC, Intel Xeon).", "HSE06 levels in VASP, 4 runs (100 to 104 atoms): 319 to 620 s each on 16 vCPUs (AMD EPYC).", "r²SCAN optical spectrum in VASP, 4 runs (100 to 104 atoms): 980 to 1,721 s each on 16 vCPUs (AMD EPYC)."]}